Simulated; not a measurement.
{"material": "amorphous SiO₂/largely crystalline HfO₂ with an oxide layer of 75% Ba and 25% Lu", "family": "dipole layers between amorphous silica and largely crystalline hafnia", "design": {"dopant": "Ba", "codopant": "Lu", "share": 25}, "added_cations_1e14_per_cm2": {"Ba": 5.44, "Lu": 1.81}, "method": "Learned potentials made this structure. NEP89 quenched the two films, and PET-MAD relaxed them, and then, with every mass set to 25 u, melted the middle of the stack at 5000 K, held it at 3200 K for 4.5 ps, cooled it to 1400 K in 9 ps and then to 100 K, and relaxed it. r²SCAN at 500 eV (PAW, Γ point, dipole correction) then relaxed it for up to 12 steps, towards 0.12 eV/Å. Atoms tagged 0 stayed where the potentials put them, and those tagged 2 moved as one body. The undoped stacks' and crystalline oxides' values were calculated beforehand in the DFT code, with the same PAW files. A threshold shift is the vacuum step of a blank, which is the same stack with a layer of HfO₂, less this stack's.", "check_against_measurements": "This method missed its check: for six elements, differences between mean shifts were 0.32 V off, where 0.25 was allowed and predicting no change gives 0.44. That supports a large change's direction, and not its size. The other quantities are unchecked. No measured shift was compared for Ba. No measured shift was compared for Lu.", "limits": "There is no silicon channel, gate metal or fixed charge, and the layer was put at the interface by hand. The potentials have no explicit long-range electrostatics. PET-MAD's energies favour large dipoles more than r²SCAN's do, so it probably exaggerates differences between layers. The slab's free faces can set its gap. The melt's height is fixed by an assumed volume for each oxide, which the added thickness mostly repeats.", "note": "This is one small glass. Its step scatters from glass to glass by 0.6 to 1.2 V, depending on the layer, so only the mean of many is a prediction. A state's shares are as the DFT code divides it among the atoms, and another division would give other shares.", "zero_of_the_shifts": "The blank only adds HfO₂ to HfO₂, which should shift nothing, yet its vacuum step lies 0.26 ± 0.05 V from that of the stack with no layer, for an unknown cause. So the zero of these shifts is unsure by about that much, and those from the blank were mostly more negative than the measured ones.", "threshold_shift_of_all_cells_V": {"mean": -1.091, "standard_error": 0.083, "cells": 128, "mean_from_the_stack_with_no_layer": -0.827}, "r2SCAN": {"vacuum_step_hafnia_less_silica_eV": -0.75, "slab_gap_eV": 4.282, "highest_filled_state_shares": {"Si": 0.0, "O": 0.96, "Hf": 0.04, "Ba": 0.0, "Lu": 0.0}, "lowest_empty_state_shares": {"Si": 0.09, "O": 0.66, "Hf": 0.03, "Ba": 0.1, "Lu": 0.11}, "threshold_shift_V": -1.183, "largest_force_left_eV_per_angstrom": 0.106, "dopants": {"Ba": {"effective_coordination_number": 5.51, "oxygen_bond_angstrom": 2.732, "share_of_its_oxygens_on_Si": 0.69, "share_of_its_oxygens_on_Hf": 0.38}, "Lu": {"effective_coordination_number": 4.41, "oxygen_bond_angstrom": 2.161, "share_of_its_oxygens_on_Si": 0.5, "share_of_its_oxygens_on_Hf": 0.5}}, "Si_O_Si_bridges": 41, "oxygens_on_one_Si": 14, "O_O_bonds": 0}, "structure_from_the_learned_potentials": {"cell_angstrom": [10.5, 10.5, 30.0], "elements": "Si O O O O Si Si O O O Si O Si O O Si Si O Si Si O O O O O O O Si O O Si O O O O O O O Si O Si Si O O Si O Si O O O O Si O O O O Si O O O Si O O Si O O Si O O Si Si Si O Hf Hf O O O O O O O O Hf O Hf O O O O O Hf O Hf O Hf O O O O O Hf Hf O O Hf Hf O O O O O Hf Hf O O O O Hf Hf O O O O Hf Hf O O O O Hf Hf O O Hf Hf O Hf Hf O O O Hf O Ba Ba O Lu O O O Ba Ba Ba O O O Lu O Ba O", "tags": "00000101101101110010101010110010110000110110010101101101111000011010010022122212111111222121212112212111221211122211112212211211122222211221221111111111111111111", "positions_angstrom": [[2.89, 8.423, 6.023], [7.888, 6.806, 6.371], [8.286, 2.009, 7.35], [9.665, 8.575, 5.875], [4.387, 8.602, 5.448], [8.839, 3.475, 12.17], [6.776, 9.222, 8.905], [4.405, 3.749, 9.987], [3.897, 6.747, 12.212], [8.072, 8.752, 8.041], [0.992, 2.232, 17.519], [9.328, 7.033, 10.65], [1.938, 3.24, 7.09], [7.286, 10.444, 9.828], [1.642, 5.767, 13.532], [9.466, 5.516, 10.069], [1.843, 8.073, 8.564], [3.144, 2.26, 6.611], [9.452, 7.602, 12.161], [1.388, 6.0, 6.565], [6.202, 2.062, 10.771], [4.971, 0.527, 5.858], [10.117, 1.454, 16.916], [1.742, 9.541, 5.666], [0.366, 4.8, 10.152], [8.966, 5.626, 8.56], [8.47, 4.633, 11.017], [0.099, 5.269, 13.842], [0.643, 9.047, 8.023], [0.4, 2.81, 6.786], [0.044, 1.495, 10.442], [2.182, 4.626, 6.327], [6.752, 9.698, 14.598], [10.231, 3.894, 13.002], [7.006, 9.18, 5.613], [5.868, 2.868, 6.302], [1.496, 6.551, 8.097], [10.315, 5.756, 6.267], [1.334, 9.316, 11.412], [5.983, 8.158, 9.913], [8.16, 8.385, 6.446], [6.588, 0.53, 11.177], [7.562, 0.551, 12.478], [10.125, 0.452, 6.395], [8.85, 5.644, 6.936], [1.339, 2.401, 10.848], [0.329, 9.528, 6.485], [2.064, 8.398, 10.141], [4.987, 1.571, 8.362], [9.319, 2.179, 11.257], [2.625, 9.78, 12.167], [9.874, 1.693, 7.367], [0.327, 10.49, 10.962], [5.269, 10.311, 11.697], [2.157, 7.042, 5.588], [8.217, 8.523, 12.62], [8.01, 9.9, 13.564], [2.537, 4.727, 11.3], [0.398, 8.326, 12.28], [5.635, 9.435, 7.778], [4.702, 1.822, 6.769], [6.578, 3.609, 8.664], [3.113, 8.473, 7.64], [3.047, 5.412, 12.691], [7.624, 3.39, 13.165], [1.97, 3.516, 8.675], [1.714, 3.876, 10.228], [10.328, 1.296, 8.852], [8.047, 4.34, 6.472], [5.435, 2.702, 9.462], [7.188, 3.207, 7.194], [5.518, 9.542, 6.164], [3.536, 2.138, 22.725], [0.035, 0.667, 24.118], [5.05, 7.654, 19.144], [7.031, 2.137, 22.729], [5.28, 4.625, 24.494], [5.286, 7.066, 24.545], [1.958, 0.95, 17.976], [5.287, 9.874, 24.491], [3.996, 3.399, 18.636], [1.962, 8.079, 17.123], [5.301, 8.792, 20.884], [0.077, 10.167, 20.536], [8.856, 3.398, 20.869], [8.836, 7.262, 19.383], [0.032, 4.665, 22.537], [0.03, 7.388, 22.732], [0.04, 9.916, 22.533], [8.746, 8.711, 20.936], [1.788, 9.871, 24.488], [6.96, 10.064, 20.419], [3.533, 4.666, 22.539], [7.156, 4.594, 20.268], [0.033, 2.14, 22.731], [6.422, 9.421, 16.578], [7.811, 5.825, 18.488], [3.533, 7.386, 22.735], [8.781, 4.625, 24.493], [10.354, 9.041, 18.762], [7.038, 7.384, 22.726], [3.79, 4.544, 20.265], [1.72, 7.68, 19.038], [3.215, 6.334, 19.208], [1.787, 1.813, 24.541], [3.536, 0.667, 24.116], [5.543, 2.15, 18.014], [8.779, 7.069, 24.552], [9.396, 10.28, 14.238], [1.586, 8.674, 20.837], [5.522, 5.908, 20.052], [3.539, 9.911, 22.534], [7.034, 5.918, 24.121], [8.782, 3.255, 23.02], [5.616, 3.078, 16.269], [5.239, 7.892, 17.136], [1.863, 3.942, 20.839], [0.226, 6.288, 19.2], [7.032, 0.669, 24.12], [8.783, 8.505, 23.017], [3.444, 9.059, 18.964], [1.781, 4.621, 24.493], [8.787, 9.878, 24.485], [8.453, 8.947, 16.722], [10.481, 4.457, 20.305], [1.783, 8.502, 23.017], [7.004, 8.653, 18.956], [8.779, 0.499, 19.746], [8.775, 5.917, 20.796], [5.281, 1.818, 24.547], [5.282, 3.257, 23.02], [5.286, 8.503, 23.018], [1.777, 7.063, 24.547], [7.034, 9.914, 22.536], [0.029, 5.917, 24.123], [9.031, 0.037, 17.773], [5.367, 3.514, 20.965], [1.784, 3.255, 23.017], [3.53, 5.916, 24.124], [6.992, 3.234, 18.771], [8.781, 1.818, 24.547], [7.034, 4.662, 22.538], [2.89, 9.967, 16.985], [5.463, 0.764, 19.778], [3.396, 4.758, 16.336], [0.155, 8.176, 15.346], [9.556, 6.39, 13.215], [4.213, 8.629, 11.248], [0.358, 3.301, 18.604], [4.754, 0.216, 16.769], [1.969, 10.098, 15.317], [5.469, 2.217, 13.883], [5.943, 5.528, 10.833], [0.871, 1.438, 14.152], [1.539, 0.888, 20.61], [10.32, 5.276, 15.392], [1.699, 2.916, 16.245], [3.463, 0.064, 20.485], [3.931, 4.429, 13.6], [8.38, 4.024, 16.702], [7.184, 0.676, 17.433]]}, "structure_after_r2SCAN": {"cell_angstrom": [10.5, 10.5, 30.0], "elements": "Si O O O O Si Si O O O Si O Si O O Si Si O Si Si O O O O O O O Si O O Si O O O O O O O Si O Si Si O O Si O Si O O O O Si O O O O Si O O O Si O O Si O O Si O O Si Si Si O Hf Hf O O O O O O O O Hf O Hf O O O O O Hf O Hf O Hf O O O O O Hf Hf O O Hf Hf O O O O O Hf Hf O O O O Hf Hf O O O O Hf Hf O O O O Hf Hf O O Hf Hf O Hf Hf O O O Hf O Ba Ba O Lu O O O Ba Ba Ba O O O Lu O Ba O", "tags": "00000101101101110010101010110010110000110110010101101101111000011010010022122212111111222121212112212111221211122211112212211211122222211221221111111111111111111", "positions_angstrom": [[2.89, 8.423, 6.023], [7.888, 6.806, 6.371], [8.286, 2.009, 7.35], [9.665, 8.575, 5.875], [4.387, 8.602, 5.448], [8.95, 3.523, 12.182], [6.776, 9.222, 8.905], [4.359, 3.675, 10.03], [3.951, 6.806, 12.233], [8.072, 8.752, 8.041], [1.584, 2.286, 17.24], [9.594, 7.066, 10.573], [1.938, 3.24, 7.09], [7.296, 10.491, 9.76], [1.795, 5.766, 13.568], [9.555, 5.531, 10.036], [1.843, 8.073, 8.564], [3.144, 2.26, 6.611], [9.694, 7.628, 12.081], [1.388, 6.0, 6.565], [6.242, 2.085, 10.764], [4.971, 0.527, 5.858], [10.72, 1.486, 16.644], [1.742, 9.541, 5.666], [0.405, 4.724, 10.119], [8.966, 5.626, 8.56], [8.584, 4.719, 11.07], [0.236, 5.326, 13.854], [0.643, 9.047, 8.023], [0.4, 2.81, 6.786], [0.121, 1.517, 10.425], [2.182, 4.626, 6.327], [7.21, 9.803, 14.501], [10.306, 3.917, 13.096], [7.006, 9.18, 5.613], [5.868, 2.868, 6.302], [1.496, 6.551, 8.097], [10.315, 5.756, 6.267], [1.465, 9.383, 11.341], [6.039, 8.192, 9.942], [8.16, 8.385, 6.446], [6.704, 0.567, 11.152], [7.79, 0.622, 12.356], [10.125, 0.452, 6.395], [8.85, 5.644, 6.936], [1.456, 2.378, 10.846], [0.329, 9.528, 6.485], [2.134, 8.416, 10.111], [4.987, 1.571, 8.362], [9.444, 2.268, 11.242], [2.761, 9.941, 12.019], [9.874, 1.693, 7.367], [0.381, 10.5, 10.931], [5.458, 10.313, 11.795], [2.157, 7.042, 5.588], [8.501, 8.613, 12.49], [8.401, 10.007, 13.397], [2.543, 4.802, 11.296], [0.651, 8.326, 12.256], [5.635, 9.435, 7.778], [4.702, 1.822, 6.769], [6.578, 3.609, 8.664], [3.113, 8.473, 7.64], [3.137, 5.449, 12.664], [7.662, 3.431, 13.093], [1.97, 3.516, 8.675], [1.801, 3.873, 10.228], [10.328, 1.296, 8.852], [8.047, 4.34, 6.472], [5.438, 2.703, 9.455], [7.188, 3.207, 7.194], [5.518, 9.542, 6.164], [4.144, 2.14, 22.483], [0.643, 0.67, 23.876], [5.636, 7.654, 18.923], [7.639, 2.14, 22.488], [5.888, 4.627, 24.253], [5.894, 7.068, 24.304], [2.567, 1.01, 17.684], [5.895, 9.877, 24.249], [4.535, 3.412, 18.454], [2.546, 8.131, 16.844], [5.917, 8.793, 20.644], [0.688, 10.165, 20.299], [9.454, 3.416, 20.62], [9.447, 7.256, 19.147], [0.64, 4.668, 22.296], [0.638, 7.391, 22.491], [0.648, 9.919, 22.292], [9.323, 8.704, 20.676], [2.396, 9.874, 24.247], [7.57, 10.076, 20.19], [4.14, 4.668, 22.297], [7.74, 4.629, 20.055], [0.641, 2.142, 22.49], [7.017, 9.434, 16.475], [8.31, 5.881, 18.301], [4.141, 7.389, 22.493], [9.389, 4.627, 24.252], [10.966, 9.065, 18.507], [7.645, 7.387, 22.485], [4.372, 4.583, 20.067], [2.31, 7.709, 18.763], [3.798, 6.345, 18.937], [2.395, 1.816, 24.299], [4.144, 0.67, 23.874], [6.082, 2.175, 17.893], [9.387, 7.072, 24.311], [9.825, 10.423, 13.966], [2.196, 8.672, 20.588], [6.081, 5.934, 19.88], [4.147, 9.914, 22.292], [7.642, 5.921, 23.88], [9.39, 3.257, 22.778], [6.112, 3.107, 16.138], [5.813, 7.883, 16.912], [2.454, 3.967, 20.613], [0.828, 6.306, 18.949], [7.64, 0.672, 23.879], [9.391, 8.507, 22.776], [4.04, 9.068, 18.714], [2.389, 4.624, 24.252], [9.395, 9.88, 24.244], [9.054, 9.026, 16.489], [11.078, 4.464, 20.054], [2.39, 8.505, 22.776], [7.561, 8.72, 18.674], [9.39, 0.507, 19.536], [9.393, 5.927, 20.561], [5.889, 1.82, 24.306], [5.89, 3.259, 22.778], [5.894, 8.505, 22.777], [2.385, 7.066, 24.305], [7.642, 9.917, 22.295], [0.636, 5.92, 23.881], [9.633, 0.102, 17.553], [5.958, 3.533, 20.728], [2.392, 3.258, 22.776], [4.138, 5.919, 23.883], [7.549, 3.26, 18.577], [9.389, 1.82, 24.305], [7.642, 4.665, 22.297], [3.486, 10.009, 16.736], [6.048, 0.767, 19.569], [3.984, 4.827, 16.22], [0.709, 8.293, 15.107], [9.737, 6.428, 13.147], [4.367, 8.648, 11.243], [0.971, 3.324, 18.354], [5.355, 0.272, 16.57], [2.661, 10.235, 15.036], [5.718, 1.801, 14.053], [5.99, 5.102, 11.454], [1.381, 1.531, 13.879], [2.138, 0.888, 20.335], [10.502, 5.46, 15.399], [2.268, 2.998, 15.965], [4.061, 0.053, 20.263], [4.153, 4.462, 13.426], [8.717, 3.998, 16.444], [7.783, 0.742, 17.259]]}, "run_times": ["melt and quench of 2 cells with the learned potential PET-MAD, 64 runs (161 atoms): 1,954 to 5,116 s each on 4 vCPUs (AMD EPYC, Intel Xeon).", "r²SCAN relaxation, 128 runs (161 atoms): 110 to 1,022 s each on 16 vCPUs (AMD EPYC, Intel Xeon).", "HSE06 single point, 4 runs (161 atoms): 421 to 685 s each on 16 vCPUs (AMD EPYC, Intel Xeon)."]}